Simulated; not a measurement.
{"formula": "Ti6PtSb", "space_group": "Pm-3", "property": "electric field gradients and quadrupole couplings", "method": {"name": "r²SCAN", "program": "dft", "known_error": "In our tests on 74 crystals, none a known magnet or with a U, 83 quadrupole couplings lay typically 10% from the measured ones, but small ones can be far off, and in four salts with nearly degenerate d orbitals Fe's Mössbauer splittings were mostly 1.6 to 3 times too large."}, "notes": ["The gradients are for atoms at rest. Vzz is the tensor's principal value of largest size. A coupling is the size of eQVzz/h, for the isotope's tabulated quadrupole moment Q (Stone, IAEA, INDC(NDS)-0833, 2021).", "Spin–orbit coupling is left out, which can move the gradients at and beside Pt and Sb. In our tests it moved some heavy elements' by next to nothing, and Bi's in Bi₂Se₃ by over half."], "caution": "Some of these results are doubtful; see the notes after them.", "values": {"sites": {"Ti": {"Vzz_1e21_V_per_m2": -4.01, "asymmetry": 0.2, "Vzz_axis": "along ⟨100⟩", "isotope": "49Ti", "quadrupole_coupling_size_MHz": 23.9, "highest_NQR_line_MHz": 5.11}, "Pt": {"Vzz_1e21_V_per_m2": null}, "Sb": {"Vzz_1e21_V_per_m2": 0.2, "asymmetry": 0.65, "isotope": "121Sb", "quadrupole_coupling_size_MHz": 2.57, "highest_NQR_line_MHz": 0.719}}}, "structure": {"cell": {"a": 5.109}, "sites": [["Ti", "6f", 0.2396, 0, 0.5], ["Pt", "1a", 0, 0, 0], ["Sb", "1b", 0.5, 0.5, 0.5]], "relaxed_in": "r²SCAN", "starting_structure": "a calculated one from the Open Quantum Materials Database"}, "ground_state": {"method": "r²SCAN", "program": "dft", "energy_above_hull_meV_per_atom": 5, "magnetic_order": "antiferromagnetic", "kind_of_order_is_decided_in_this_method": false}, "notes_on_the_results": {"notes": ["In 10²¹ V/m², Vzz comes out as −0.21 (asymmetry 0.83) at Pt. That isn't given as a value, since this run lacks the harder PAW data that we use for that element.", "At Sb, a coarser mesh of k-points may change the gradient by up to a quarter, or by 0.04 × 10²¹ V/m² where it is small.", "The gradients are those of the magnetic state, whose order, uneven filling of the orbitals or slight distortion can give a site a gradient or an asymmetry that the structure's symmetry forbids. Where it makes a site's atoms differ, the largest is given. Vzz runs from −4.01 to −3.84 at Ti. An NQR line leaves out the hyperfine field of that order, which would split it.", "Where the asymmetry is near 1, Vzz's sign and axis say little.", "The remaining notes are on the crystal's structure and ground state.", "The magnetic order is undecided, since the lowest states are too close to rank with confidence. Only some starts reach its moments, and DFT often gives such a metal moments that the real one lacks, so this one's may not be real."]}, "run_times": {"this_property": ["r²SCAN single point with electric field gradients, 2 runs (16 atoms, spin-polarised): 43 s (320 k-points) and 93 s (700 k-points) on 16 vCPUs (AMD EPYC)."]}}